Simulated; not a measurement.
{"formula": "C5H8NO8PSr2", "space_group": "P-1", "property": "band gap", "method": {"name": "HSE06, without phonons or spin–orbit coupling, but for the values that name the coupling", "program": "dft"}, "notes": ["Coordinates of k are in the reciprocal axes of the conventional cell."], "values": {"band_gap_eV": 5.86, "gap_type": "indirect, but nearly direct", "valence_top_at": "Γ", "conduction_bottom_at": "zone-boundary point k = (0.5, −0.5, 0)", "least_direct_gap_eV": 5.89, "least_direct_gap_at": "zone-boundary point k = (0.5, −0.5, 0)", "band_gap_with_spin_orbit_eV": 5.86}, "structure": {"cell": {"a": 6.816, "b": 7.151, "c": 11.318, "alpha": 95.36, "beta": 103.65, "gamma": 95.05}, "sites": [["Sr", "2i", 0.0421, 0.1518, 0.3569], ["Sr", "2i", 0.3037, 0.6655, 0.4197], ["C", "2i", 0.2289, 0.4062, 0.1359], ["C", "2i", 0.293, 0.6045, 0.1083], ["C", "2i", 0.3611, 0.3835, 0.7813], ["C", "2i", 0.4853, 0.9109, 0.1976], ["C", "2i", 0.49, 0.9698, 0.6794], ["P", "2i", 0.1879, 0.3648, 0.6308], ["O", "2i", 0.048, 0.1769, 0.596], ["O", "2i", 0.0508, 0.9817, 0.8645], ["O", "2i", 0.0564, 0.5237, 0.6389], ["O", "2i", 0.1507, 0.2849, 0.0449], ["O", "2i", 0.2511, 0.3771, 0.246], ["O", "2i", 0.3209, 0.3822, 0.539], ["O", "2i", 0.3368, 0.851, 0.6377], ["O", "2i", 0.3677, 1.0015, 0.3734], ["N", "2i", 0.4515, 0.7078, 0.2091], ["H", "2i", 0.0221, 0.1106, 0.096], ["H", "2i", 0.1002, 0.0929, 0.9238], ["H", "2i", 0.1567, 0.6782, 0.0943], ["H", "2i", 0.2786, 0.342, 0.8492], ["H", "2i", 0.3379, 0.5934, 0.021], ["H", "2i", 0.3501, 0.9526, 0.1369], ["H", "2i", 0.3849, 0.0556, 0.8409], ["H", "2i", 0.4034, 0.5363, 0.8008]], "relaxed_in": "r²SCAN+rVV10", "starting_structure": "a measured one from the Crystallography Open Database"}, "ground_state": {"method": "r²SCAN+rVV10", "program": "dft", "energy_above_hull_meV_per_atom": 146, "band_gap_eV": 4.66, "magnetic_order": "none"}, "notes_on_the_results": {"notes": ["Spin–orbit coupling doesn't change the gap in r²SCAN on this structure, and so is taken not to change HSE06's."], "on_the_method": {"known_error": "In our tests on crystals other than halides to which it gave 4 to 6 eV, HSE06 missed 14 measured band gaps by 0.4 eV on average, nearly always too narrow, and 28 edges of absorption by as much, either way."}}, "run_times": {"this_property": ["HSE06 single point with band energies (50 atoms, 12 k-points, bands at 6 k-points): 34 s on 16 vCPUs (AMD EPYC).", "r²SCAN single point, 2 runs (50 atoms): 11 s (24 k-points) and 26 s (80 k-points) on 16 vCPUs (AMD EPYC).", "r²SCAN single point with band energies, 2 runs (50 atoms, 24 k-points): 20 s (bands at 30 k-points) and 28 s (bands at 81 k-points) on 16 vCPUs (AMD EPYC).", "r²SCAN+SOC single point with band energies (50 atoms, 24 k-points, with a search for the band edges over many further k-points): 35 s on 16 vCPUs (AMD EPYC).", "Together these used 41 vCPU-minutes.", "Of these, the runs added for a study of the band edges with spin–orbit coupling (methods run: r²SCAN, r²SCAN+SOC) used 32 vCPU-minutes.", "A calculation may also rest on runs that weren't added for it."]}}